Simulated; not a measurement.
{"formula": "NdNiO2", "space_group": "P4/mmm", "property": "altermagnetism and spin splitting", "method": {"name": "r²SCAN+U (U = 2.4 eV on Ni)", "program": "our DFT code", "known_error": "Its classing of a given order agreed with a second analysis for all 137 antiferromagnets in our tests, so it is as sure as the calculated order and structure."}, "notes": ["The class leaves out the moments of the 4f electrons that are held in the core, and so holds only while those have no order of their own.", "The remaining notes are on the crystal's structure and ground state.", "Nd is calculated as trivalent, with its 4f electrons held in the core, so their moment and levels are left out. Its PAW file is pslibrary's, regenerated with an added f projector that was set by agreement with VASP.", "r²SCAN+U can choose the wrong magnetic order, or give one to a crystal that really has none."], "caution": "The crystal's structure or ground state is in some doubt; see the notes after the results.", "values": {"is_altermagnet_without_4f_moments": false, "largest_spin_moment_within_a_sphere_without_4f_moments_μB": 1.11}, "structure": {"cell": {"a": 3.948, "c": 3.251}, "sites": [["Nd", "1a", 0, 0, 0], ["Ni", "1d", 0.5, 0.5, 0.5], ["O", "2e", 0, 0.5, 0.5]], "relaxed_in": "r²SCAN+U (U = 2.4 eV on Ni)", "starting_structure": "a measured one from the Crystallography Open Database"}, "ground_state": {"method": "r²SCAN+U", "program": "our DFT code", "energy_above_hull_meV_per_atom": 254, "magnetic_order_without_4f_moments": "antiferromagnetic"}, "notes_on_the_results": {"notes": ["In the calculated order, spins are parallel out to 3.25 Å, and opposed in all of the Ni–Ni pairs at 3.95 Å and in all at 5.11 Å. The real crystal's pattern can be another.", "It isn't an altermagnet, since a translation takes one spin's atoms to the other's, which makes the two spins' bands the same at every k-point. None of the orders that were searched is one.", "The remaining notes are on the crystal's structure and ground state.", "The lowest calculated mixture of competing phases rests on the fitted energy of Ni, with which that metal's compounds are usually off by 0.1 eV for each of its atoms, and seldom by over 0.3. Alloys and other metal-rich compounds of Ni are left out in r²SCAN+U, and one of them might lower the mixture.", "The crystal comes out as a metal with its U, which suits insulators: a U favours moments, and an order of charges or orbitals that would open a gap can be missed."]}}